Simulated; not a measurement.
{"formula": "Bi2FePd3O8", "space_group": "P-1", "property": "band gap", "method": {"name": "HSE06, without phonons or spin–orbit coupling", "program": "dft", "known_error": "In our tests HSE06 left no gap in two magnets that are measured to have one of about 1 eV or more."}, "notes": ["The calculation keeps the crystal's symmetry, so it could miss a gap that needs orbitals or charges to order, or atoms to pair.", "The remaining notes are on the crystal's structure and ground state.", "r²SCAN+U can choose the wrong magnetic order, or give one to a crystal that really has none."], "caution": "Some of these results are doubtful; see the notes after them.", "values": {"band_gap_eV": 0.0, "sizes_of_the_largest_moments_within_atomic_spheres_μB": {"Fe": 4.0, "O": 0.1}}, "structure": {"cell": {"a": 5.561, "b": 6.051, "c": 6.466, "alpha": 114.38, "beta": 96.94, "gamma": 110.21}, "sites": [["Bi", "2i", 0.3568, 0.745, 0.6522], ["Fe", "1a", 0, 0, 0], ["Pd", "1b", 0, 0, 0.5], ["Pd", "1c", 0, 0.5, 0], ["Pd", "1e", 0.5, 0.5, 0], ["O", "2i", 0.0214, 0.3681, 0.2427], ["O", "2i", 0.1434, 0.8939, 0.2278], ["O", "2i", 0.3383, 0.3578, 0.6477], ["O", "2i", 0.3764, 0.1495, 0.9935]], "relaxed_in": "r²SCAN+U (U = 2.5 eV on Fe)", "starting_structure": "a guess, made by putting other elements into another crystal's structure, and relaxing or resizing it with learned potentials"}, "ground_state": {"method": "r²SCAN+U", "program": "dft", "energy_above_hull_meV_per_atom": 0, "band_gap_eV": 0.0, "band_gap_with_spin_orbit_eV": 0.0, "magnetic_order": "ferromagnetic", "kind_of_order_is_decided_in_this_method": false}, "notes_on_the_results": {"notes": ["Neither spin has a gap at the Fermi level in HSE06.", "HSE06's state is the lower of two that were found with the d or f orbitals filled differently, by 84 meV per atom.", "The remaining notes are on the crystal's structure and ground state.", "The magnetic order is undecided, since the lowest states are too close to rank with confidence.", "The ground state's Fermi level lies about 0.7 eV below a gap of about 0.4 eV, with 1 hole between them for every 14 atoms.", "The crystal comes out as a metal with its U, which suits insulators: a U favours moments, and an order of charges or orbitals that would open a gap can be missed."]}, "run_times": {"this_property": ["HSE06 single point with band energies, 2 runs (14 atoms, 100 k-points, bands at 14 k-points, spin-polarised): 13 to 84 min each on 16 vCPUs (AMD EPYC).", "PBEsol+U single point, 2 runs (14 atoms, 3×3×3 k-mesh, spin-polarised): 10 s each on 4 vCPUs (AMD EPYC).", "PBEsol+U search for the lowest filling of the orbitals (14 atoms, 3×3×3 k-mesh, spin-polarised, light settings): 10 s on 4 vCPUs (AMD EPYC).", "Together these used 26 vCPU-hours."]}}